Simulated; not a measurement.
{"formula": "Ta9VO25", "space_group": "I-4", "property": "point defect", "of": {"defect": "V on Ta's site", "site": ["Ta", "8g", 0.1184, 0.6764, 0.997]}, "method": {"name": "HSE06 supercell at one k-point, with the atoms held where r²SCAN left them after a search in PBEsol, and corrected for its size", "program": "VASP 6.6.1, with our DFT code for the band gap and the permittivities, and pydefect 0.10.1 for the correction", "known_error": "This sort of defect wasn't checked systematically, but donors' levels deeper than 0.1 eV were 0.3 eV from measured ones on average, and anion vacancies' 0.5 eV."}, "notes": ["VASP then ran HSE06 on seven of the defect's structures and on the perfect cell, with the atoms held. Those are the states that were stable in r²SCAN or might become so, and the hybrid hasn't tested any other charge. The valence-band top is the perfect cell's highest level, moved by r²SCAN's step from its k-point to the true top, and the gap of 4.0 eV is HSE06's by our DFT code. These values leave out spin–orbit coupling, which hardly changes the ground state's gap.", "Where V has a partly filled d or f shell, its levels are less sure, since its structures and spins are r²SCAN's, and a hybrid too can misplace such a shell.", "An electron that might trap itself beside it wasn't sought. Only the nearest neighbours are listed, so longer bonds may be left out.", "The remaining notes are on the crystal's structure and ground state.", "In our tests on thirteen oxides of pentavalent V, the gap in r²SCAN was from 13% narrower than the measured one to 30% wider, and more often wider."], "caution": "Some of these results are doubtful; see the notes after them.", "structure": {"cell": {"a": 15.734, "c": 3.828}, "sites": [["Ta", "2a", 0, 0, 0], ["Ta", "8g", 0.1033, 0.2201, 0.9984], ["Ta", "8g", 0.1184, 0.6764, 0.997], ["V", "2c", 0, 0.5, 0.25], ["O", "2b", 0, 0, 0.5], ["O", "8g", 0.0114, 0.7211, 0.9954], ["O", "8g", 0.052, 0.1157, 0], ["O", "8g", 0.0563, 0.4275, 0.4885], ["O", "8g", 0.1128, 0.2524, 0.4975], ["O", "8g", 0.1475, 0.6585, 0.5024], ["O", "8g", 0.1767, 0.7833, 0.0066]], "relaxed_in": "r²SCAN", "starting_structure": "a calculated one from the Materials Project"}, "values": {"host_band_gap_eV": 4.05, "stable_charges": null, "transition_levels": [{"charges": "+3/0", "above_valence_band_eV": null, "below_conduction_band_eV": null}, {"charges": "0/-1", "above_valence_band_eV": 2.11, "below_conduction_band_eV": 1.94}, {"charges": "-1/-2", "above_valence_band_eV": 3.03, "below_conduction_band_eV": 1.02}]}, "ground_state": {"method": "r²SCAN", "program": "our DFT code", "energy_above_hull_meV_per_atom": 0, "magnetic_order": "none"}, "notes_on_the_results": {"notes": ["Charges from +4 to −2 were calculated, in a supercell of 105 atoms whose images lie 11.5 Å apart. There, at one mean-value k-point, away from Γ, VASP relaxed 32 defect structures with PBEsol, and then, with r²SCAN, the best at each charge that the defect held. A relaxation stops, often at its first step in the second functional, once it is predicted to gain under 4 meV more in the first or 8 meV in the second, and that gain is counted. One that runs out of steps may have up to 50 meV left. The size correction (after Kumagai and Oba) uses a static permittivity of 35 to 55 by axis. Of three sites it is on the one that is lowest at a charge of 0, by 0.04 and 0.27 eV in PBEsol. Its other charges were started only there, and on another site its levels may differ.", "The study in r²SCAN has these doubts. The closed shell at a charge of +2 came out unstable beside a stable open one, from whose structure it wasn't started. So a lower form or spin of it may have been missed, and its energy and levels aren't settled. The hybrid ran only on its structures, so a level beside a charge of +2 isn't settled here either.", "As the Fermi level rises through the gap, the defect's charge seems to go from +3 to 0, then −1, then −2. (+3/0) isn't settled, and came out 1.07 eV above the valence-band top and 2.98 eV below the conduction-band bottom. It takes more than one electron at once (negative U), and there the charge +2 lies 0.11 eV higher and +1 lies 0.39 eV higher. (0/−1) lies 2.11 eV above the valence-band top and 1.94 eV below the conduction-band bottom. (−1/−2) lies 3.03 eV above the valence-band top and 1.02 eV below the conduction-band bottom.", "Counting from the valence-band top, the study from r²SCAN's energies, in the same gap, has (+3/0) at 0.96 eV; (0/−1) at 2.62 eV; (−1/−2) at 3.27 eV. Not all of that study's levels are settled.", "At a charge of 0, it has 5 O at 1.67 to 2.01 Å, where Ta had 5 O at 1.83 to 2.02 Å. At a charge of −1, with one unpaired electron and 85% of the atoms' spin on one V, it has 5 O at 1.68 to 2.01 Å, where Ta had 5 O at 1.83 to 2.02 Å. At a charge of −2, with two unpaired electrons and 85% of the atoms' spin on one V, it has 5 O at 1.84 to 2.01 Å, where Ta had 5 O at 1.83 to 2.02 Å. At a charge of +3, with one unpaired electron and 91% of the atoms' spin on two O, it has 6 O at 1.69 to 2.11 Å, where Ta had 5 O at 1.83 to 2.02 Å, and lies 0.6 Å off the site, and one O atom has moved 1.4 Å off its site.", "At a charge of +1, HSE06 leaves a force of 1.6 eV/Å, net of any in the perfect cell, on an atom of a localised state that misses being stable by 0.39 eV, so that state might gain up to some tenths of an eV by relaxing.", "In the study in r²SCAN, the last electron at a charge of −2 is bound hardly more deeply, if at all, than one that traps itself in the perfect crystal, which gains 0.65 eV with its self-interaction avoided. So it may belong or pass to the host, and that charge may not be stable. In such a compound of Ta and V, HSE06's gap may be too wide as well as too narrow, and the levels' depths err with it."]}, "run_times": {"this_property": ["Our DFT code, r²SCAN single point (35 atoms, 24 k-points): 26 s on 4 vCPUs (AMD EPYC).", "Our DFT code, HSE06 single point with band energies (35 atoms, 24 k-points, bands at 3 k-points): 5.2 min on 16 vCPUs (AMD EPYC).", "Our DFT code, r²SCAN single point with band energies (35 atoms, 40 k-points, bands at 4 k-points): 15 s on 16 vCPUs (AMD EPYC).", "Our DFT code, r²SCAN DFPT Γ-point phonons, permittivity and Born charges with their ground state (35 atoms, 24 k-points, further k-points of its own for the field's response): 2.6 min on 16 vCPUs (AMD EPYC).", "Our DFT code, r²SCAN DFPT Γ-point phonons with their ground state (35 atoms, 80 k-points): 4.8 min on 16 vCPUs (AMD EPYC).", "pydefect, finite-size charge corrections, 47 runs: 2 to 5 s each on 4 vCPUs, summing to 2.1 min.", "Its runs, timed or not, include those on the perfect crystal, and the semilocal search for the defect's structures."]}}